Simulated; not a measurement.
{"formula": "Sc4Mg3Sn", "space_group": "R-3m", "property": "Mössbauer parameters", "of": {"nucleus": "119Sn"}, "method": {"name": "r²SCAN", "program": "dft", "known_error": "In our tests its isomer shifts missed 27 measured ones by 0.12 mm/s on average, and its splittings were typically a quarter off, and too large for tin(II)."}, "notes": ["The parameters are for atoms at rest. Velocities are for the γ ray of 23.87 keV. The splitting has the sign of eQVzz, for the excited level's tabulated quadrupole moment Q of −132 mb (Stone, IAEA, INDC(NDS)-0833, 2021).", "The hyperfine field rests on the calculated magnetic order, leaves out its orbital and dipolar parts, and isn't given as a value. At Sb in Pd₂MnSb it was 15% too large (Phys. Rev. C 13, OSTI 7362589).", "The isomer shift is against CaSnO₃ or SnO₂, from the density at the nucleus by a straight line that is fitted to the measured shifts of 27 sites. How well it ranks similar crystals hasn't been tested.", "Spin–orbit coupling is left out, which can move the gradients at and beside Sn. In our tests it moved some heavy elements' by next to nothing, and Bi's in Bi₂Se₃ by over half.", "The gradients are those of the magnetic state, whose order, uneven filling of the orbitals or slight distortion can give a site a gradient or an asymmetry that the structure's symmetry forbids."], "caution": "The crystal's structure or ground state is in some doubt; see the notes after the results.", "values": {"sites": {"Sn": {"isomer_shift_mm_per_s": 1.73, "quadrupole_splitting_mm_per_s": 0.17, "Vzz_1e21_V_per_m2": -2.04, "asymmetry": 0.28, "Vzz_axis": "along c (towards a neighbouring Sc)", "contact_hyperfine_field_T": null}}}, "structure": {"cell": {"a": 5.037, "c": 24.711}, "sites": [["Sc", "6c", 0, 0, 0.1253], ["Sc", "6c", 0, 0, 0.3759], ["Mg", "3a", 0, 0, 0], ["Mg", "6c", 0, 0, 0.254], ["Sn", "3b", 0, 0, 0.5]], "relaxed_in": "r²SCAN", "starting_structure": "a calculated one from the Alexandria database"}, "ground_state": {"method": "r²SCAN", "program": "dft", "energy_above_hull_meV_per_atom": 31, "magnetic_order": "antiferromagnetic", "kind_of_order_is_decided_in_this_method": false}, "notes_on_the_results": {"notes": ["At Sn the calculation gives a contact hyperfine field of zero.", "By Löwdin's projections, Sn's valence shell holds 1.49 s and 3.70 p electrons, of which the p orbital along the axis of Vzz holds 1.24 electrons, and the two across it 1.23 each on average. These counts move charge from anions to cations, so they compare only between sites with like neighbours, and to about 0.03 electron. In our tests an imbalance of under 0.2 electron followed the gradient poorly. In a few test crystals an s electron was worth about +3.6 mm/s of shift, and a p electron −0.4.", "The remaining notes are on the crystal's structure and ground state.", "The magnetic order is undecided, since the lowest states are too close to rank with confidence. Only some starts reach its moments, and DFT often gives such a metal moments that the real one lacks, so this one's may not be real.", "In its magnetic order, a distortion strains the crystal by up to 1.7%, which is averaged out in the structure that is given."]}, "run_times": {"this_property": ["r²SCAN single point with electric field gradients, 2 runs (16 atoms, spin-polarised): 52 s (250 k-points) and 1.8 min (540 k-points) on 16 vCPUs (AMD EPYC).", "r²SCAN single point (16 atoms, 250 k-points, spin-polarised): 70 s on 16 vCPUs (AMD EPYC).", "Together these used 62 vCPU-minutes."]}}